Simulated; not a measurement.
{"film": "amorphous TiO₂", "guest": "W", "charge": "+6", "method": "Plane-wave PAW DFT in our DFT code, at Γ, in fixed periodic cells with one added atom of the guest. Many starts were proposed by a learned potential, and r²SCAN found every structure here, with a cutoff of 330 eV, coarse grids and a held total spin. Energies are single points at those structures, with a free spin and the program's search for lower electronic states, in r²SCAN, r²SCAN+rVV10 and PBEsol at 570 eV, and in HSE06 and DD-PBE0 at 510 eV. (The cutoffs are smooth, and the program's warnings quote their upper ends, 10% higher.) Another method may prefer another site, spin or path than r²SCAN's. DD-PBE0 is PBE0 with 1/ε∞ of exact exchange, here 0.18. A full shell with a wide gap was tested for a magnetic state only in r²SCAN. There is no spin–orbit coupling, and no thermal or zero-point term. A cell's highest filled and lowest empty Kohn–Sham levels are given where they lie at the guest, shifted for its images, which can put them outside the gap.", "cells": "The film is modelled by 6 periodic cells, with no surface, which were chosen from 8 for a low energy and a wide gap. First the learned potential PET-MAD-S 1.6 quenched them from the melt at a median rate of about 50 K/ps, with springs to keep hot anions from pairing. r²SCAN, in an earlier build of our DFT code, then aged each by keeping whichever of over 100 local disturbances lowered it, and r²SCAN+rVV10 relaxed it to zero stress. This record uses 3 of them.", "check_against_measurements": "This film and charge haven't been checked. In the method's main check, which it missed, singly charged ions' barriers in SiO₂ and As₂Se₃ were about a quarter too low. Six looser comparisons were from 56% too low to 31% too high, and four disputed or doubtful measurements were missed by factors of 2 to 9.", "known_errors": "Cells' barriers scatter by a median 21% of their mean. A missed chain leaves a barrier too high, and a missed site too low. Searched twice as hard from another seed, 11 barriers under 2.8 eV moved by a mean of 7% (37% at worst). Higher ones are usually too high: 11 moved by a mean of 12% (39% at worst), mostly downwards. The RPA, at r²SCAN's structures, differed from 113 full shells' barriers by a mean of 4%, and VASP's r²SCAN from 14 barriers by 1%. In cells four times as large, 9 barriers at charge +1 moved by a mean of 1.4%, and 3 other saddles weren't found again. Real films have rarer and deeper traps, and other defects, than a few small cells do.", "film_alone": {"atoms_in_a_cell": {"O": 72, "Ti": 36}, "density_g_per_cm3": 3.83, "r²SCAN_permittivity_at_Γ_as_a_median_of_three_cells": {"static": 33.0, "optical": 5.44}, "gap_at_Γ_eV": {"r²SCAN": 3.01, "r²SCAN+rVV10": 3.01, "PBEsol": 2.63, "HSE06": 4.2, "DD-PBE0": 4.3}}, "definitions": "A cell's barrier is the highest top on the lowest chain of hops found that takes the guest from its lowest site to a site at least 10 Å away, and counts from the lowest site. The search, in r²SCAN, pulled the guest from the low sites in many directions, ran elastic bands between some of them, converged the saddles that mattered, and relaxed to both sides of each. The other methods were run only at the first site and r²SCAN's one or two highest tops, so they can miss their own highest. It's that atom's own barrier, with no field and no other defect. The charge is the whole cell's, and the barrier has no correction for its images. The film's strain energy is that of its atoms as they stand, with the guest taken away, over the untouched film. Its lasting change compares the last site with the first, each emptied and relaxed. Two of the film's atoms count as bonded up to 0.33 Å over their covalent radii's sum, unless both are Si, Ge, B or P and they share two or more N, O or C neighbours. A bond is listed as broken or made only if their distance also changes by over 0.5 Å, and a metal's contacts with metals, Si or Ge aren't listed.", "this_charge's_mean_energy_over_the_stablest_at_mid-gap_eV": {"r²SCAN": 0.0, "HSE06": 0.0}, "mean_barrier_eV": {"r²SCAN": 4.53, "r²SCAN+rVV10": 4.51, "PBEsol": 4.02, "HSE06": 4.75, "DD-PBE0": 4.6}, "methods_spread_percent_of_r²SCAN's": 16, "methods_agree_on_the_cells'_order": false, "rates": {"about": "log₁₀ of the rate a second of such a move, from each method's mean barrier, with an assumed prefactor of 10¹³ a second, no field, and the film and the charge unchanged. An error of 0.2 eV is 1.5 powers of ten at 400 °C.", "100 °C": {"r²SCAN": -48.2, "r²SCAN+rVV10": -47.9, "PBEsol": -41.3, "HSE06": -51.2, "DD-PBE0": -49.1, "r²SCAN's_slowest_and_fastest_cells": [-58.1, -42.6]}, "400 °C": {"r²SCAN": -20.9, "r²SCAN+rVV10": -20.8, "PBEsol": -17.1, "HSE06": -22.6, "DD-PBE0": -21.4, "r²SCAN's_slowest_and_fastest_cells": [-26.4, -17.8]}}, "by_cell": {"cell 1": {"search": "226 pulls and 16 bands met 237 sites and 11 converged saddles, in 15,233 force calls, of which the last 5,317 gained little or nothing.", "barrier_eV": {"r²SCAN": 5.26, "r²SCAN+rVV10": 5.24, "PBEsol": 4.74, "HSE06": 5.52, "DD-PBE0": 5.41, "RPA on r²SCAN's orbitals, at Γ only, with a screening cutoff of 400 eV": 5.19}, "r²SCAN": {"lowest_site": {"film's_bonds_changed": {"broken": {"Ti–O": 11}, "made": {"Ti–O": 12}}, "neighbours_Å": "O 1.71, O 1.83, O 1.91, O 1.92, O 2.19, O 2.22", "guest's_Bader_charge_e": 3.08, "cell's_moment_μB": 0, "film's_strain_energy_eV": 12.02, "atoms_within_3.6_Å_of_the_guest_xyz": "O -1.61 -0.53 -0.21; O -0.20 1.69 -0.67; O 1.11 -0.49 -1.48; O -0.12 0.44 1.86; O 2.01 -0.24 0.83; O 0.31 -2.17 0.36; Ti 2.33 -1.88 -0.23; O -0.71 -2.11 -2.31; O 2.27 2.36 -0.03; O -1.87 -1.52 2.24; Ti -1.79 0.80 2.71; Ti 1.75 0.01 2.88; O -2.85 1.59 -1.23; Ti -0.48 -2.68 2.25; Ti -1.50 2.36 -2.17; Ti 0.86 3.41 -0.48; Ti 0.91 -1.64 -3.02; Ti 3.41 0.93 -0.41"}, "highest_top": {"distance_from_the_lowest_site_Å": 4.3, "film's_bonds_changed_since_then": {"broken": {"Ti–O": 4}, "made": {"Ti–O": 8}}, "neighbours_Å": "O 1.73, O 1.79, O 1.81, O 1.83, O 2.48, O 2.87", "guest's_Bader_charge_e": 2.98, "cell's_moment_μB": 0, "film's_strain_energy_eV": 15.01, "atoms_within_3.6_Å_of_the_guest_xyz": "O 1.21 -1.12 -0.52; O 0.29 -0.28 1.74; O 0.43 1.70 -0.45; O -1.58 -0.03 -0.92; O -0.97 -2.28 0.08; O -1.77 1.84 1.31; Ti 1.77 -1.69 1.51; O 2.90 0.76 -0.41; Ti -2.87 1.02 0.21; Ti -1.50 -1.92 -1.85; O 1.20 2.11 2.03; O -0.09 -1.34 -2.91; Ti 2.36 2.16 0.63; O -2.97 -0.48 1.44; Ti -0.77 2.95 -1.53; O 1.69 0.95 -2.95"}, "hops": [{"top_eV": 2.95, "neighbours_at_the_top_Å": "O 1.71, O 1.89, O 1.89, O 1.97, O 2.08, O 2.50", "next_site_eV": 1.69, "neighbours_there_Å": "O 1.68, O 1.88, O 1.89, O 1.90, O 2.02", "guest_moves_Å": 1.4, "film's_largest_move_Å": 1.3, "lesser_sites_passed": 1}, {"top_eV": 4.84, "neighbours_at_the_top_Å": "O 1.69, O 1.86, O 1.95, O 1.96, O 1.96", "neighbours_there_Å": "O 1.82, O 1.88, O 1.91, O 2.03, O 2.04, O 2.18, O 2.29", "guest_moves_Å": 1.5, "film's_largest_move_Å": 2.7, "lesser_sites_passed": 1}, {"top_eV": 5.26, "top_is": "the highest point of a pull or a band, as no saddle converged", "neighbours_at_the_top_Å": "O 1.73, O 1.79, O 1.81, O 1.83, O 2.48, O 2.87", "next_site_eV": 2.71, "neighbours_there_Å": "O 1.75, O 1.77, O 1.89, O 2.02, O 2.02, O 2.29", "guest_moves_Å": 2.5, "film's_largest_move_Å": 2.6, "lesser_sites_passed": 1}, {"top_eV": 4.47, "neighbours_at_the_top_Å": "O 1.71, O 1.82, O 1.88, O 1.97, O 2.13, O 2.17", "next_site_eV": 3.52, "neighbours_there_Å": "O 1.76, O 1.85, O 1.91, O 1.92, O 1.99, O 2.25", "guest_moves_Å": 2.6, "film's_largest_move_Å": 2.6, "lesser_sites_passed": 1}, {"top_eV": 4.24, "neighbours_at_the_top_Å": "O 1.72, O 1.81, O 1.88, O 2.05, O 2.06, O 2.29", "next_site_eV": 2.76, "neighbours_there_Å": "O 1.76, O 1.78, O 1.88, O 1.94, O 2.10, O 2.20", "guest_moves_Å": 1.3, "film's_largest_move_Å": 2.1, "lesser_sites_passed": 1}, {"top_eV": 4.65, "top_is": "the highest point of a pull or a band, as no saddle converged", "neighbours_at_the_top_Å": "O 1.83, O 1.87, O 1.96, O 1.97, O 2.04, O 2.21, O 2.58", "next_site_eV": 2.48, "neighbours_there_Å": "O 1.75, O 1.77, O 1.99, O 2.06, O 2.09, O 2.11", "guest_moves_Å": 2.5, "film's_largest_move_Å": 1.3, "lesser_sites_passed": 3}], "film's_bonds_changed_at_the_end": {"broken": {"Ti–O": 18}, "made": {"Ti–O": 18}}, "lasting_change_in_the_film_eV": 1.2}}, "cell 2": {"search": "557 pulls and 25 bands met 459 sites and 45 converged saddles, in 36,540 force calls, of which the last 2,303 gained little or nothing. It had gone on from a lower site that was found after it first ended.", "barrier_eV": {"r²SCAN": 4.19, "r²SCAN+rVV10": 4.17, "PBEsol": 3.66, "HSE06": 4.29, "DD-PBE0": 4.16}, "r²SCAN": {"lowest_site": {"film's_bonds_changed": {"broken": {"Ti–O": 40}, "made": {"Ti–O": 37}}, "neighbours_Å": "O 1.76, O 1.79, O 1.80, O 1.87, O 2.19, O 2.86", "guest's_Bader_charge_e": 3.12, "cell's_moment_μB": 0, "film's_strain_energy_eV": 13.18, "atoms_within_3.6_Å_of_the_guest_xyz": "O 0.50 -1.24 -1.14; O -0.42 1.36 -1.08; O -1.57 -0.62 0.63; O 1.45 -0.29 1.15; O -0.22 1.33 1.73; O 2.14 1.14 -1.52; Ti -1.91 0.82 2.30; O -1.77 -1.31 -2.30; Ti 0.74 1.67 -2.65; Ti 1.53 1.20 2.63; O 1.26 3.23 0.33; O -2.84 1.76 0.98; Ti -0.20 -2.55 -2.45"}, "highest_top": {"distance_from_the_lowest_site_Å": 10.3, "film's_bonds_changed_since_then": {"broken": {"Ti–O": 35}, "made": {"Ti–O": 30}}, "neighbours_Å": "O 1.83, O 1.86, O 1.91, O 1.96, O 2.04, O 2.07, O 2.70, O 2.84", "guest's_Bader_charge_e": 3.05, "cell's_moment_μB": 0, "film's_strain_energy_eV": 15.05, "atoms_within_3.6_Å_of_the_guest_xyz": "O -1.04 -1.41 0.50; O 1.64 -0.70 0.54; O -1.16 1.53 0.01; O 0.70 0.83 -1.64; O -0.11 0.25 2.03; O 0.42 -1.53 -1.33; O 1.46 2.18 0.62; Ti 0.66 -2.72 0.24; O -2.02 0.27 -1.98; Ti 2.11 -0.56 -1.86; Ti -0.06 3.05 0.40; Ti -1.87 -0.56 2.39; Ti 1.49 -0.71 2.67; O -3.09 -0.08 1.15; Ti -0.69 1.30 -2.98; Ti -3.17 0.96 -0.33; O 0.79 -2.44 2.30"}, "hops": [{"top_is": "the highest point of a pull or a band, as no saddle converged", "neighbours_at_the_top_Å": "O 1.77, O 1.79, O 1.93, O 2.04, O 2.18, O 2.18", "neighbours_there_Å": "O 1.84, O 1.85, O 1.87, O 1.91, O 1.96, O 2.06", "guest_moves_Å": 3.6, "film's_largest_move_Å": 3.3, "lesser_sites_passed": 6}, {"top_is": "the highest point of a pull or a band, as no saddle converged", "neighbours_at_the_top_Å": "O 1.75, O 1.77, O 1.79, O 1.90, O 2.56, O 2.82, O 2.88", "neighbours_there_Å": "O 1.75, O 1.81, O 1.84, O 1.91, O 1.93", "guest_moves_Å": 1.7, "film's_largest_move_Å": 1.5, "lesser_sites_passed": 1}, {"top_is": "the highest point of a pull or a band, as no saddle converged", "neighbours_at_the_top_Å": "O 1.82, O 1.83, O 1.87, O 1.90, O 1.97, O 2.62, O 2.62", "neighbours_there_Å": "O 1.76, O 1.79, O 1.86, O 1.90, O 1.93", "guest_moves_Å": 0.2, "film's_largest_move_Å": 0.8, "lesser_sites_passed": 1}, {"neighbours_at_the_top_Å": "O 1.77, O 1.79, O 1.83, O 1.88, O 2.13, O 2.69", "neighbours_there_Å": "O 1.80, O 1.89, O 1.90, O 2.01, O 2.09, O 2.12, O 2.15", "guest_moves_Å": 2.1, "film's_largest_move_Å": 1.3, "lesser_sites_passed": 3}, {"neighbours_at_the_top_Å": "O 1.77, O 1.81, O 1.89, O 1.94, O 2.16, O 2.26, O 2.68, O 2.82", "neighbours_there_Å": "O 1.85, O 1.86, O 1.95, O 1.99, O 2.04, O 2.12, O 2.32, O 2.44", "guest_moves_Å": 3.8, "film's_largest_move_Å": 2.6, "lesser_sites_passed": 14}, {"neighbours_at_the_top_Å": "O 1.83, O 1.86, O 1.91, O 1.96, O 2.04, O 2.07, O 2.70, O 2.84", "neighbours_there_Å": "O 1.88, O 1.89, O 1.94, O 1.95, O 2.03, O 2.09, O 2.15", "guest_moves_Å": 0.9, "film's_largest_move_Å": 1.5, "lesser_sites_passed": 2}], "film's_bonds_changed_at_the_end": {"broken": {"Ti–O": 34}, "made": {"Ti–O": 31}}, "lasting_change_in_the_film_eV": 0.09}}, "cell 3": {"search": "510 pulls and 15 bands met 424 sites and 28 converged saddles, in 32,168 force calls, of which the last 3,787 gained little or nothing. It had gone on from a lower site that was found after it first ended.", "barrier_eV": {"r²SCAN": 4.12, "r²SCAN+rVV10": 4.11, "PBEsol": 3.65, "HSE06": 4.42, "DD-PBE0": 4.24}, "r²SCAN": {"lowest_site": {"film's_bonds_changed": {"broken": {"Ti–O": 51}, "made": {"Ti–O": 49}}, "neighbours_Å": "O 1.75, O 1.80, O 1.94, O 1.98, O 2.10, O 2.16", "guest's_Bader_charge_e": 3.14, "cell's_moment_μB": 0, "film's_strain_energy_eV": 11.53, "atoms_within_3.6_Å_of_the_guest_xyz": "O 0.21 -1.41 -1.02; O 1.48 -0.21 0.99; O -0.94 -1.26 1.13; O -1.19 1.52 0.43; O 1.03 1.65 -0.78; O -0.99 0.65 -1.80; Ti -0.72 2.63 -1.33; O -0.73 0.40 3.07; O -2.37 -1.62 -1.53; O 2.81 -1.32 -1.04; Ti 2.57 -1.98 0.88; O -3.13 0.04 1.56; Ti -0.94 -2.90 -1.79; Ti -0.52 -3.20 1.53; Ti 0.04 0.54 -3.55; Ti -2.09 -1.02 2.74"}, "highest_top": {"distance_from_the_lowest_site_Å": 6.5, "film's_bonds_changed_since_then": {"broken": {"Ti–O": 20}, "made": {"Ti–O": 20}}, "neighbours_Å": "O 1.76, O 1.82, O 1.98, O 1.98, O 2.18, O 2.36, O 2.41", "guest's_Bader_charge_e": 3.03, "cell's_moment_μB": 0, "film's_strain_energy_eV": 13.81, "atoms_within_3.6_Å_of_the_guest_xyz": "O -0.96 0.07 1.47; O -1.25 -0.99 -0.89; O -0.05 1.95 0.36; O 1.12 -1.22 -1.09; O 2.09 0.43 0.46; O -1.02 1.14 -1.80; O 1.18 -1.41 1.56; Ti -0.03 -2.36 -2.00; Ti -1.55 2.06 1.76; Ti -0.17 2.73 -1.61; O 1.68 2.37 -1.33; Ti 2.03 2.42 0.59; Ti 2.98 -1.18 -0.36; Ti 2.02 0.00 2.56; Ti -2.87 0.47 -1.66; O -3.26 0.93 0.07; O 1.79 1.82 2.53"}, "hops": [{"top_eV": 3.66, "top_is": "the highest point of a pull or a band, as no saddle converged", "neighbours_at_the_top_Å": "O 1.75, O 1.84, O 1.85, O 1.89, O 2.20, O 2.74, O 2.78", "next_site_eV": 1.69, "neighbours_there_Å": "O 1.85, O 1.89, O 1.95, O 1.95, O 2.02, O 2.03, O 2.30", "guest_moves_Å": 3.1, "film's_largest_move_Å": 1.4, "lesser_sites_passed": 4}, {"top_eV": 3.55, "neighbours_at_the_top_Å": "O 1.81, O 1.90, O 1.90, O 1.92, O 1.93, O 2.20", "next_site_eV": 1.45, "neighbours_there_Å": "O 1.78, O 1.80, O 1.89, O 1.91, O 2.03, O 2.25", "guest_moves_Å": 0.6, "film's_largest_move_Å": 1.8, "lesser_sites_passed": 4}, {"top_eV": 4.12, "neighbours_at_the_top_Å": "O 1.75, O 1.77, O 1.94, O 1.99, O 2.01, O 2.49", "next_site_eV": 1.96, "neighbours_there_Å": "O 1.74, O 1.81, O 1.90, O 1.91, O 2.15, O 2.27", "guest_moves_Å": 4.2, "film's_largest_move_Å": 3.1, "lesser_sites_passed": 9}, {"top_eV": 4.12, "neighbours_at_the_top_Å": "O 1.76, O 1.82, O 1.98, O 1.98, O 2.18, O 2.36, O 2.41", "next_site_eV": 1.24, "neighbours_there_Å": "O 1.79, O 1.84, O 1.92, O 1.95, O 1.97, O 2.14", "guest_moves_Å": 1.9, "film's_largest_move_Å": 1.5, "lesser_sites_passed": 3}, {"top_eV": 3.83, "neighbours_at_the_top_Å": "O 1.78, O 1.80, O 1.82, O 1.92, O 2.03", "next_site_eV": 2.14, "neighbours_there_Å": "O 1.73, O 1.78, O 1.93, O 1.93, O 2.03, O 2.42", "guest_moves_Å": 2.5, "film's_largest_move_Å": 1.5, "lesser_sites_passed": 5}, {"top_eV": 3.64, "neighbours_at_the_top_Å": "O 1.76, O 1.78, O 1.91, O 1.96, O 2.13, O 2.35, O 2.84", "next_site_eV": 2.01, "neighbours_there_Å": "O 1.75, O 1.84, O 1.84, O 1.96, O 2.02, O 2.14", "guest_moves_Å": 2.3, "film's_largest_move_Å": 2.2, "lesser_sites_passed": 3}], "film's_bonds_changed_at_the_end": {"broken": {"Ti–O": 37}, "made": {"Ti–O": 35}}, "lasting_change_in_the_film_eV": 1.23}}}, "doubts": ["Some of these results are doubtful; see the notes after them."], "notes_on_the_results": {"doubts": ["The highest top in cell 1 is the highest point of a pull or a band, as no saddle converged, so it's rough, and more often too high than too low.", "In cell 1 the guest leaves the film damaged, so a lower way probably exists, which may be a collective one.", "In cell 3 the guest leaves the film damaged, so a lower way probably exists, which may be a collective one."]}, "run_times": ["further relaxations at one charge, in r²SCAN at the searches' cutoff, in our DFT code, 3 runs (109 atoms): 86 to 92 s each on one H100.", "a stretch of the search for hops, in r²SCAN at the searches' cutoff, in our DFT code, 10 runs (109 atoms): 318 to 1,565 s each on one H100.", "searches for saddles and their ends with a learned potential, and not DFT, 10 runs (109 atoms): 433 to 1,121 s each on one shared H100.", "single points in r²SCAN, with the search for lower states, in our DFT code, 14 runs (108 to 109 atoms): 104 to 2,178 s each on 8 vCPUs (AMD EPYC 9755).", "single points in r²SCAN, then r²SCAN+rVV10, then PBEsol, with the search for lower states, in our DFT code, 8 runs (109 atoms): 122 to 186 s each on 8 vCPUs (AMD EPYC 9755).", "single points in HSE06, then DD-PBE0, with the search for lower states, in our DFT code, 8 runs (109 atoms): 16 to 28 s each on one H100.", "relaxations of the film with the guest taken out, in r²SCAN at the searches' cutoff, in our DFT code, 5 runs (108 atoms): 167 to 534 s each on 4 vCPUs (AMD EPYC, AMD EPYC 9755, Intel Xeon).", "single point with r²SCAN, then the RPA, in our DFT code, 2 runs (109 atoms): 33 to 35 s each on one H100."]}